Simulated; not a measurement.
{"formula": "Ga2Se3", "space_group": "Cc", "property": "point defect", "of": {"defect": "F on Se's site", "site": ["Se", "4a", 0.1342, 0.4146, 0.3631]}, "method": {"name": "r²SCAN supercell at one k-point, searched from several starting structures in PBEsol, corrected for its size, and set against HSE06's band edges", "program": "VASP 6.6.1, with our DFT code for the band edges and the permittivity, and pydefect 0.10.1 for the correction", "known_error": "Twenty donors' levels were 0.15 eV from measured ones on average, but the seven deeper than 0.1 eV were 0.4 off and the worst 1.4; formation energies were 0.5 eV off for Schottky and Frenkel pairs, nearly all in halides, and a like calculation of neutral oxygen vacancies was 0.8 eV off."}, "notes": ["Only the nearest neighbours are listed, so longer bonds may be left out.", "The remaining notes are on the crystal's structure and ground state.", "The gap in r²SCAN is typically 20 to 30% too narrow, by our tests."], "caution": "Some of these results are doubtful; see the notes after them.", "values": {"host_band_gap_eV": 2.11, "stable_charges": null, "transition_levels": [{"charges": "+1/0", "above_valence_band_eV": null, "below_conduction_band_eV": null}, {"charges": "0/-1", "above_valence_band_eV": null, "below_conduction_band_eV": null}], "formation_energy_with_fermi_level_at_valence_band_top_eV": {"+1": -0.12, "0": null, "-1": 2.73}, "formation_energy_with_fermi_level_in_mid_gap_eV": null, "growth_for_these_energies": {"favours_the_defect": "most", "chemical_potentials_from_elements_at_0_K_eV": {"F": -3.65, "Se": -0.73}, "in_equilibrium_with": ["solid Ga₇Se₁₀ (structure by analogy)", "solid GaF₃ from the Materials Project"]}, "unpaired_electrons": {"+1": 0, "0": 1, "-1": 0}}, "structure": {"cell": {"a": 6.727, "b": 11.829, "c": 6.696, "beta": 108.6}, "sites": [["Ga", "4a", 0, 0.085, 0], ["Ga", "4a", 0.032, 0.2514, 0.5036], ["Se", "4a", 0.1342, 0.4146, 0.3631], ["Se", "4a", 0.145, 0.2565, 0.8898], ["Se", "4a", 0.1617, 0.0782, 0.3849]], "relaxed_in": "r²SCAN", "starting_structure": "a measured one from the Crystallography Open Database"}, "ground_state": {"method": "r²SCAN", "program": "our DFT code", "energy_above_hull_meV_per_atom": 0, "magnetic_order": "none"}, "notes_on_the_results": {"notes": ["Charges from +1 to −1 were calculated, in a supercell of 50 atoms whose images lie 10.9 Å apart. There, at one mean-value k-point, away from Γ, VASP relaxed eleven defect structures with PBEsol, and then, with r²SCAN, the best at each charge that the defect held. A relaxation stops, often at its first step in the second functional, once it is predicted to gain under 4 meV more in the first or 8 meV in the second, and that gain is counted. One that runs out of steps may have up to 50 meV left. The size correction (after Kumagai and Oba) uses a static permittivity of 9.5 to 12.0 by axis. Of three sites it is on the one that is lowest at a charge of +1, by 1.00 and 1.04 eV in PBEsol. Its other charges were started only there, and on another site its levels may differ.", "Aligned by the mean electrostatic potential, HSE06's valence-band top lies 0.29 eV below r²SCAN's, and its conduction-band bottom 0.22 eV above r²SCAN's, whose gap is 1.60 eV with the supercell's settings. Unless it is said below, a deep level stays put while those edges move, so its depth changes by that edge's shift.", "The charges' crossing (+1/−1) lies 1.42 eV above the valence-band top.", "At a charge of +1, it has 2 Ga at 1.97 Å, where Se had 2 Ga at 2.34 Å, and lies 1.0 Å off the site. At a charge of −1, it has 2 Ga at 1.82 to 2.28 Å, where Se had 2 Ga at 2.34 Å, and lies 1.0 Å off the site, and one Ga atom has moved 0.9 Å towards the defect's site. At a charge of 0 the defect has the localised electron. 39% of its orbital is on one Ga, with 37% in all on three Se nearby. The Ga's bond to F, of 1.96 Å, lengthens by 0.22 Å, and its 3 bonds to Se, of 2.41 Å, lengthen by between 0.16 and 0.20 Å. The Ga moves 0.33 Å relative to those neighbours.", "The following capture's numbers are only for information, and aren't settled, since the energy of one of its two charges isn't. At a charge of 0 the defect can capture a hole from the valence-band top, which frees 1.41 eV. The atoms then move, by 6.3 amu^½ Å in mass-weighted distance, and give 0.84 eV to phonons, so the emission peaks at 0.57 eV. Of that relaxation, 0.08 eV is the correction for the cell's size, mostly for the ions' polarisation beyond it. The motion and its forces are only those within the cell. By the forces that set off that motion, the phonons' mean energy is 23 meV, and so the Huang–Rhys factor is 36. That makes the band 0.33 eV wide at half its height in the cold, and 0.51 eV at 300 K. The two states' parabolas cross 0.10 eV up, which is the classical barrier to capture without light. Any error in HSE06's gap passes into these energies.", "At a charge of 0 the electron is loosely trapped. In our tests such ones came out up to 1.1 eV deeper than in HSE06, so that charge's energy and levels aren't settled. That charge may be the lowest in mid-gap, so the energy there isn't settled.", "These numbers aren't settled, and are only for information. The charges that came out stable are +1, 0 and −1. With the Fermi level at the valence-band top, the formation energy came out at 1.29 eV at a charge of 0. A localised carrier's energy is from an orbital of the distorted cell without it, and moves with its band edge from r²SCAN to HSE06. Counted from the valence-band top, the runs put the level (+1/0) at 1.41 eV and the level (0/−1) at 1.44 eV. In mid-gap the formation energy came out at 0.93 eV.", "F₂ is taken as no richer than at 1000 K and 1 bar, and all else is at 0 K. With the Fermi level less than 0.12 eV above the valence-band top its energy is below zero, so it would form until it had pushed the Fermi level back.", "The remaining notes are on the crystal's structure and ground state.", "Only estimates put some other structures of this formula higher, so one may still be lower. They rest partly on a stored DFT result in VASP's r²SCAN, shifted by a fit to the scale of our DFT code's r²SCAN, and partly on a structure that a learned potential relaxed, and DFT didn't."]}, "run_times": {"this_property": ["Our DFT code, r²SCAN single point (10 atoms, 36 k-points): 5 s on 4 vCPUs (AMD EPYC 9R05).", "Our DFT code, HSE06 single point with band energies (10 atoms, 36 k-points, bands at 1 k-point): 69 s on 16 vCPUs (AMD EPYC).", "Our DFT code, r²SCAN single point with band energies (10 atoms, 80 k-points, bands at 4 k-points): 47 s on 4 vCPUs (Intel Xeon).", "Our DFT code, r²SCAN DFPT Γ-point phonons, permittivity and Born charges with their ground state (10 atoms, 4×4×4 k-mesh, 6×6×6 k-mesh for the density and further k-points of its own for the field's response): 2.1 min on 16 vCPUs (AMD EPYC).", "pydefect, finite-size charge corrections, 13 runs: 1 to 4 s each on 4 vCPUs (AMD EPYC), summing to 32 s.", "Its runs, timed or not, include those on the perfect crystal, and any on an element, but not those behind its hull of competing phases."]}}